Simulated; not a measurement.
{"formula": "BaSb2O6", "space_group": "P-31m", "property": "point defect", "of": {"defect": "interstitial Ba"}, "method": {"name": "r²SCAN supercell at one k-point, searched from several starting structures in PBEsol, relaxed in VASP, given its energies by single points in our DFT code, corrected for its size, and set against HSE06's band edges", "program": "VASP 6.6.1 for the supercells' structures, with our DFT code for their energies, our DFT code for the band edges and the permittivity, and pydefect 0.10.1 for the correction", "known_error": "This sort of defect wasn't checked systematically, but donors' levels deeper than 0.1 eV were 0.4 eV from measured ones on average, and anion vacancies' 0.6 eV; formation energies were 0.5 eV off for Schottky and Frenkel pairs, nearly all in halides, and a like calculation of neutral oxygen vacancies was 0.8 eV off. All those tests but the oxygen vacancies' had VASP's energies for the supercells, and not our DFT code's. The cells weren't relaxed again in our DFT code, which would usually change the energies only slightly."}, "notes": ["Charges from +2 to 0 were calculated, in a supercell of 72 atoms whose images lie 10.6 Å apart. There, at one mean-value k-point, away from Γ, VASP relaxed seven defect structures with PBEsol, and then, with r²SCAN, the best at each charge that the defect held. A relaxation stops, often at its first step in the second functional, once it is predicted to gain under 4 meV more in the first or 8 meV in the second, and that gain is counted. One that runs out of steps may have up to 50 meV left. The size correction (after Kumagai and Oba) uses a static permittivity of 7.7 to 10.1 by axis.", "Only its likeliest places were calculated, so a lower one may have been missed. Only the nearest neighbours are listed, so longer bonds may be left out. HSE06 often makes so wide a gap too narrow, by a few tenths of an eV or, in the widest, by over 2 eV, so levels may lie further from one edge or both than is given, and one just inside the true gap may be missed. The edges' error also passes into the formation energies of charged states, and of those with a shallow or localised carrier.", "The remaining notes are on the crystal's structure and ground state.", "The gap in r²SCAN is typically 20 to 30% too narrow, by our tests."], "caution": "Some of these results are doubtful; see the notes after them.", "structure": {"cell": {"a": 5.323, "c": 5.808}, "sites": [["Ba", "1a", 0, 0, 0], ["Sb", "2d", "1/3", "2/3", 0.5], ["O", "6k", 0.3851, 0, 0.6928]], "relaxed_in": "r²SCAN", "starting_structure": "a measured one from the Crystallography Open Database"}, "values": {"host_band_gap_eV": 4.83, "stable_charges": [2, 1], "further_charges_may_be_stable": true, "transition_levels": [{"charges": "+2/+1", "above_valence_band_eV": null, "below_conduction_band_eV": null}], "formation_energy_with_fermi_level_at_valence_band_top_eV": {"+2": -4.36, "+1": null}, "formation_energy_with_fermi_level_in_mid_gap_eV": 0.47, "growth_for_these_energies": {"favours_the_defect": "most", "chemical_potentials_from_elements_at_0_K_eV": {"Ba": -4.0}, "in_equilibrium_with": ["solid Ba₄Sb₂O₉ (structure by analogy)", "solid Ba₂Sb₂O₅ from the Materials Project"]}, "opposite_growth": {"chemical_potentials_from_elements_at_0_K_eV": {"Ba": -7.49}, "in_equilibrium_with": ["O₂ gas at 1000 K and 1 bar", "solid SbO₂ from the Materials Project"], "adds_to_formation_energy_eV": 3.49}, "unpaired_electrons": {"+2": 0, "+1": 1}}, "ground_state": {"method": "r²SCAN", "program": "our DFT code", "energy_above_hull_meV_per_atom": 0, "magnetic_order": "none"}, "notes_on_the_results": {"notes": ["Aligned by the mean electrostatic potential, HSE06's valence-band top lies 0.80 eV below r²SCAN's, and its conduction-band bottom 0.31 eV above r²SCAN's, whose gap is 3.72 eV with the supercell's settings. These values leave out spin–orbit coupling, which hardly changes the ground state's gap. Unless it is said below, a deep level stays put while those edges move, so its depth changes by that edge's shift.", "The formation energies and levels are from single points in our DFT code with r²SCAN, at the same k-point, on the structures that VASP relaxed: the perfect cell's and the defect's at charges of +2, +1 and 0, and also as the trapped electron distorts it. The elements' energies are our DFT code's too, as the chemical potentials are. The structures, the spins, the orbitals that decide which states count, the band masses and the relaxation that follows a capture are VASP's. So are r²SCAN's own gap and band edges above.", "It isn't known whether the defect can turn negative.", "At a charge of +2, it has 6 O at 2.58 Å. At a charge of +1 the defect has the localised electron. 31% of its orbital is on one Sb, with 62% in all on six O nearby. The Sb's 6 bonds to O, of 1.96 to 2.05 Å, lengthen by between 0.03 and 0.27 Å.", "From its element at 0 K, whatever else that would form, it costs 4.00 eV less.", "The following capture's numbers are only for information, and aren't settled, since the energy of one of its two charges isn't. At a charge of +1 the defect can capture a hole from the valence-band top, which frees 3.77 eV. The atoms then move, by 4.4 amu^½ Å in mass-weighted distance, and give 1.74 eV to phonons, so the emission peaks at 2.03 eV. Of that relaxation, 0.33 eV is the correction for the cell's size, mostly for the ions' polarisation beyond it. The motion and its forces are only those within the cell. By the forces that set off that motion, the phonons' mean energy is 50 meV, and so the Huang–Rhys factor is 35. That makes the band 0.70 eV wide at half its height in the cold, and 0.80 eV at 300 K. The two states' parabolas cross 0.59 eV up, which is the classical barrier to capture without light. Any error in HSE06's gap passes into these energies.", "These further numbers aren't settled. A state at a charge of 0 isn't counted, since this method can't put a further, loosely held electron on the same footing as the trapped first one. If it is counted, then by r²SCAN's own states, at +2, +1 and 0, without the trapped one, (+1/0) lies 0.18 eV inside the conduction band. A carrier in a wide orbital is counted from its band edge there, and moves with it from r²SCAN to HSE06. The energy of so spread an electron depends on the cell. At its one k-point, the perfect crystal's lowest empty level lies 0.45 eV above the conduction-band bottom.", "At a charge of +1 the electron is loosely trapped. In our tests such ones came out up to 1.1 eV deeper than in HSE06, so that charge's energy and levels aren't settled. Whether a charge more negative than +1 is stable isn't known, since that turns on an energy that this method can't give.", "These numbers aren't settled, and are only for information. With the Fermi level at the valence-band top, the formation energy came out at −0.59 eV at a charge of +1 and 4.17 eV or less at 0. A bound isn't a run's energy, but that of the next charge with a weakly bound carrier added. A localised carrier's energy is from an orbital of the distorted cell without it, and moves with its band edge from r²SCAN to HSE06. Counted from the valence-band top, the runs put the level (+2/+1) at 3.77 eV.", "O₂ is taken as no richer than at 1000 K and 1 bar, and all else is at 0 K. With the Fermi level less than 2.18 eV above the valence-band top its energy is below zero, so it would form until it had pushed the Fermi level back.", "The remaining notes are on the crystal's structure and ground state.", "Learned potentials relaxed some other structures of this formula and put them higher, and DFT didn't calculate them, so one may still be lower."]}, "run_times": {"this_property": ["Our DFT code, r²SCAN single point, 6 runs: from 6 s (9 atoms, 81 k-points) to 2.8 min (73 atoms, 1 k-point, spin-polarised, charged cell) on 4 vCPUs, summing to 7.8 min.", "Our DFT code, HSE06 single point with band energies (9 atoms, 4×4×4 k-mesh, bands at 2 k-points): 26 s on 16 vCPUs (AMD EPYC).", "Our DFT code, r²SCAN single point with band energies, 2 runs (9 atoms, 180 k-points): 10 s (bands at 4 k-points) and 16 s (bands at 18 k-points) on 4 vCPUs.", "Our DFT code, r²SCAN DFPT Γ-point phonons, permittivity and Born charges with their ground state (9 atoms, 81 k-points, further k-points of its own for the field's response): 18 s on 16 vCPUs (AMD EPYC).", "pydefect, finite-size charge corrections, 12 runs: 2 to 6 s each on 4 vCPUs (AMD EPYC), summing to 44 s.", "Its runs, timed or not, include those on the perfect crystal, and any on an element, but not those behind its hull of competing phases."]}}